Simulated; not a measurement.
{"film": "amorphous HfAl₂O₅", "guest": "Sb", "method": "Plane-wave PAW DFT in our DFT code, at Γ, in fixed periodic cells with one added atom of the guest. Many starts were proposed by a learned potential, and r²SCAN found every structure here, with a cutoff of 330 eV, coarse grids and a held total spin. Energies are single points at those structures, with a free spin and the program's search for lower electronic states, in r²SCAN, r²SCAN+rVV10 and PBEsol at 570 eV, and in HSE06 and DD-PBE0 at 510 eV. (The cutoffs are smooth, and the program's warnings quote their upper ends, 10% higher.) Another method may prefer another site, spin or path than r²SCAN's. DD-PBE0 is PBE0 with 1/ε∞ of exact exchange, here 0.3. A full shell with a wide gap was tested for a magnetic state only in r²SCAN. There is no spin–orbit coupling, and no thermal or zero-point term. A cell's highest filled and lowest empty Kohn–Sham levels are given where they lie at the guest, shifted for its images, which can put them outside the gap.", "cells": "The film is modelled by 6 periodic cells, with no surface, which were chosen from 8 for a low energy and a wide gap. First the learned potential PET-MAD-S 1.6 quenched them from the melt at a median rate of about 70 K/ps, with springs to keep hot anions from pairing. r²SCAN, in an earlier build of our DFT code, then aged each by keeping whichever of over 100 local disturbances lowered it, and r²SCAN+rVV10 relaxed it to zero stress. This record uses 2 of them.", "check_against_measurements": "We found no measured energy of solution or charge level to check these against. Ten ions' bonds in silica, two silicate glasses and As₂Se₃ were a mean of 3.7% from those in X-ray absorption, and mostly too long, which missed our mark of 3%. The measured ions have compensating charges nearby, which these lack, and six are in a glass of another composition.", "known_errors": "Cells scatter by a median 0.14 eV, and in 10 trials another seed's first search moved the stablest energy by a mean of 0.15 eV (each about 6% of a typical one), and at worst by 0.65 eV. In cells four times as large, 9 energies at charge +1 moved by a mean of 0.02 eV (about 1%), 16 at +2 by 0.10 eV (2%), and 10 at higher charges by 0.25 eV (5%), and at worst by 0.53 eV. About a tenth of charged sites have a potential that is centred away from the guest, and can be further off. VASP's r²SCAN, at the same structures, differed from 21 energies of solution by a mean of 0.04 eV (1.5%). A search twice as hard found a site over 0.1 eV lower for 16 of 81 charges, and ended that much higher for 3. Real films have rarer and deeper sites, and other defects, than a few small cells do, and their density may differ.", "film_alone": {"atoms_in_a_cell": {"Al": 28, "Hf": 14, "O": 70}, "density_g_per_cm3": 5.83, "r²SCAN_permittivity_at_Γ_as_a_median_of_three_cells": {"static": 13.56, "optical": 3.38}, "gap_at_Γ_eV": {"r²SCAN": 4.77, "r²SCAN+rVV10": 4.72, "PBEsol": 4.12, "HSE06": 5.89, "DD-PBE0": 7.15}}, "definitions": "An energy of solution is that of moving one atom from its own crystal (rhombohedral Sb, relaxed in each semilocal method on a dense mesh), or from the vacuum, to the lowest site found in a cell. Any electrons go to or from the middle of that method's gap. A real contact sets another Fermi level, and each eV higher adds the charge × 1 eV, so a negative energy needn't mean that the metal dissolves. A charge is the whole cell's, and needn't be the guest's oxidation state. Its images are corrected by Kumagai and Oba's scheme. Charges from −1 to +5 were tried. A learned potential relaxed over 100 starts in a cell, in its voids and its bonds, and at each charge r²SCAN relaxed the lowest few and some others. In cell 2 r²SCAN also started from low sites found there for Ir, Ta and Au. The guest replaces no atom, so a slow reaction with the film could end lower. A charge has values only if r²SCAN leaves no loose electron, hole or spin in the film in at least half of the cells, though the film's own bonds may take up or give a pair of electrons. A level under 0 or over the gap lies in a band. Two of the film's atoms count as bonded up to 0.33 Å over their covalent radii's sum, unless both are Si, Ge, B or P and they share two or more N, O or C neighbours. A bond is listed as broken or made only if their distance also changes by over 0.5 Å, and a metal's contacts with metals, Si or Ge aren't listed.", "stablest_charge_at_mid-gap": {"r²SCAN": "+1", "r²SCAN+rVV10": "+1", "PBEsol": "+1", "HSE06": "+1"}, "references'_moments_μB": {"the_free_atom": 3.0}, "mean_charge_levels_over_the_valence_edge_eV": {"r²SCAN": {"+5/+3": 0.87, "+3/+1": 2.04, "+1/−1": 3.38}, "r²SCAN+rVV10": {"+5/+3": 0.84, "+3/+1": 2.02, "+1/−1": 3.37}, "PBEsol": {"+5/+3": 0.47, "+3/+1": 1.79, "+1/−1": 3.1}, "HSE06": {"+5/+3": 1.76, "+3/+1": 2.8, "+1/−1": 4.2}, "DD-PBE0": {"+5/+3": 2.52, "+3/+1": 3.48, "+1/−1": 4.9}}, "methods_agree_on": {"the_stablest_charge": true, "the_sign_from_its_crystal": true, "the_sign_from_the_free_atom": true}, "by_charge": {"−1": {"mean_from_its_crystal_eV": {"r²SCAN": 4.08, "r²SCAN+rVV10": 3.78, "PBEsol": 3.74}, "mean_from_the_free_atom_eV": {"r²SCAN": 1.54, "r²SCAN+rVV10": 0.99, "PBEsol": 0.64, "HSE06": 2.01, "DD-PBE0": 2.07}, "r²SCAN_lowest_sites": {"cell 1": {"from_its_crystal_eV": 4.7, "charge_correction_in_that_eV": 0.16, "film's_bonds_changed": {"broken": {"Al–O": 11, "Hf–O": 5}, "made": {"Al–O": 5, "Hf–O": 6}}, "neighbours_Å": "O 2.27, O 2.36, Al 2.70, Al 2.87, Hf 3.19", "guest's_Bader_charge_e": -0.52, "cell's_moment_μB": 0, "highest_filled_level": {"over_the_film's_valence_edge_eV": 2.98, "share_on_the_guest": 0.45}}, "cell 2": {"charge_correction_in_that_eV": 0.11, "film's_bonds_changed": {"broken": {"Al–O": 1, "Hf–O": 4}, "made": {"Al–O": 1, "Hf–O": 3}}, "guest's_Bader_charge_e": -0.33, "cell's_moment_μB": 0, "highest_filled_level": {"over_the_film's_valence_edge_eV": 2.55, "share_on_the_guest": 0.47}, "lowest_empty_level": {"over_the_film's_valence_edge_eV": 4.74, "share_on_the_guest": 0.36}}}}, "0": {"mean_from_its_crystal_eV": {"r²SCAN": 3.3, "r²SCAN+rVV10": 2.99, "PBEsol": 2.89}, "mean_from_the_free_atom_eV": {"r²SCAN+rVV10": 0.2, "PBEsol": -0.21, "DD-PBE0": 1.03}, "r²SCAN_lowest_sites": {"cell 1": {"film's_bonds_changed": {"broken": {"Al–O": 12, "Hf–O": 3}, "made": {"Al–O": 7, "Hf–O": 4}}, "guest's_Bader_charge_e": 0.22, "cell's_moment_μB": 1.0, "guest's_Hirshfeld_moment_μB": 0.48, "highest_filled_level": {"over_the_film's_valence_edge_eV": 2.82, "share_on_the_guest": 0.44}, "lowest_empty_level": {"over_the_film's_valence_edge_eV": 4.01, "share_on_the_guest": 0.39}}, "cell 2": {"film's_bonds_changed": {"broken": {"Al–O": 9, "Hf–O": 8}, "made": {"Al–O": 13, "Hf–O": 5}}, "guest's_Bader_charge_e": 0.74, "cell's_moment_μB": 1.0, "guest's_Hirshfeld_moment_μB": 0.1}}}, "+1": {"r²SCAN_lowest_sites": {"cell 1": {"from_its_crystal_eV": 2.81, "charge_correction_in_that_eV": 0.14, "film's_bonds_changed": {"broken": {"Al–O": 13, "Hf–O": 3}, "made": {"Al–O": 7, "Hf–O": 4}}, "neighbours_Å": "O 1.97, O 2.04, O 2.62, Hf 2.96, Hf 2.97", "guest's_Bader_charge_e": 0.83, "cell's_moment_μB": 0, "highest_filled_level": {"over_the_film's_valence_edge_eV": 1.41, "share_on_the_guest": 0.41}, "lowest_empty_level": {"over_the_film's_valence_edge_eV": 4.22, "share_on_the_guest": 0.26}}, "cell 2": {"charge_correction_in_that_eV": 0.05, "film's_bonds_changed": {"broken": {"Al–O": 9, "Hf–O": 8}, "made": {"Al–O": 13, "Hf–O": 5}}, "guest's_Bader_charge_e": 0.85, "cell's_moment_μB": 0, "highest_filled_level": {"over_the_film's_valence_edge_eV": 1.65, "share_on_the_guest": 0.43}}}}, "+2": {"mean_from_its_crystal_eV": {"r²SCAN+rVV10": 2.35, "PBEsol": 2.26}, "mean_from_the_free_atom_eV": {"r²SCAN+rVV10": -0.44, "PBEsol": -0.84, "HSE06": -0.07, "DD-PBE0": -0.22}, "r²SCAN_lowest_sites": {"cell 1": {"charge_correction_in_that_eV": 0.51, "film's_bonds_changed": {"broken": {"Al–O": 14, "Hf–O": 3}, "made": {"Al–O": 7, "Hf–O": 4}}, "neighbours_Å": "O 1.92, O 2.02, O 2.54, O 2.63, Hf 3.01, Hf 3.25", "guest's_Bader_charge_e": 1.36, "cell's_moment_μB": 1.0, "guest's_Hirshfeld_moment_μB": 0.41, "highest_filled_level": {"over_the_film's_valence_edge_eV": 1.09, "share_on_the_guest": 0.37}, "lowest_empty_level": {"over_the_film's_valence_edge_eV": 2.31, "share_on_the_guest": 0.39}}, "cell 2": {"charge_correction_in_that_eV": 0.36, "film's_bonds_changed": {"broken": {"Al–O": 9, "Hf–O": 8}, "made": {"Al–O": 13, "Hf–O": 5}}, "neighbours_Å": "O 2.01, O 2.04, O 2.35, O 2.59, Hf 3.04", "guest's_Bader_charge_e": 1.36, "cell's_moment_μB": 1.0, "guest's_Hirshfeld_moment_μB": 0.48, "highest_filled_level": {"over_the_film's_valence_edge_eV": 0.93, "share_on_the_guest": 0.43}, "lowest_empty_level": {"over_the_film's_valence_edge_eV": 2.15, "share_on_the_guest": 0.43}}}}, "+4": {"r²SCAN_lowest_sites": {"cell 1": {"from_its_crystal_eV": 5.19, "charge_correction_in_that_eV": 2.02, "film's_bonds_changed": {"broken": {"Al–O": 7, "Hf–O": 3}, "made": {"Al–O": 4, "Hf–O": 5}}, "guest's_Bader_charge_e": 2.35, "cell's_moment_μB": 1.0, "guest's_Hirshfeld_moment_μB": 0.3, "highest_filled_level": {"over_the_film's_valence_edge_eV": -0.71, "share_on_the_guest": 0.27}, "lowest_empty_level": {"over_the_film's_valence_edge_eV": 0.05, "share_on_the_guest": 0.3}}, "cell 2": {"charge_correction_in_that_eV": 1.94, "film's_bonds_changed": {"broken": {"Al–O": 5, "Hf–O": 1}, "made": {"Al–O": 3}}, "neighbours_Å": "O 2.01, O 2.02, O 2.13, O 2.25, O 2.33, O 2.40", "guest's_Bader_charge_e": 2.41, "cell's_moment_μB": 1.0, "guest's_Hirshfeld_moment_μB": 0.31, "highest_filled_level": {"over_the_film's_valence_edge_eV": -0.07, "share_on_the_guest": 0.28}, "lowest_empty_level": {"over_the_film's_valence_edge_eV": 0.7, "share_on_the_guest": 0.3}}}}, "+5": {"mean_from_its_crystal_eV": {"r²SCAN": 5.83, "r²SCAN+rVV10": 5.51, "PBEsol": 5.42}, "r²SCAN_lowest_sites": {"cell 1": {"from_its_crystal_eV": 5.6, "charge_correction_in_that_eV": 2.5, "film's_bonds_changed": {"broken": {"Al–O": 10, "Hf–O": 3}, "made": {"Al–O": 5, "Hf–O": 2}}, "guest's_Bader_charge_e": 3.05, "cell's_moment_μB": 0, "lowest_empty_level": {"over_the_film's_valence_edge_eV": 2.51, "share_on_the_guest": 0.22}}, "cell 2": {"charge_correction_in_that_eV": 2.52, "film's_bonds_changed": {"broken": {"Al–O": 4, "Hf–O": 2}, "made": {"Al–O": 3, "Hf–O": 1}}, "guest's_Bader_charge_e": 2.96, "cell's_moment_μB": 0, "lowest_empty_level": {"over_the_film's_valence_edge_eV": 2.17, "share_on_the_guest": 0.24}}}}}, "doubts": ["Some of these results are doubtful; see the notes after them."], "notes_on_the_results": {"doubts": ["At charge −1 in cell 1, the film ends 0.92 eV lower in r²SCAN once the guest is taken out again, and that gain isn't counted.", "At charge −1 in cell 2, the film ends 0.26 eV lower in r²SCAN once the guest is taken out again, and that gain isn't counted.", "At charge 0 in cell 1, the film ends 1.15 eV lower in r²SCAN once the guest is taken out again, and that gain isn't counted.", "At charge +1 in cell 1, the film ends 1.15 eV lower in r²SCAN once the guest is taken out again, and that gain isn't counted.", "At charge +2 in cell 1, the film ends 1.15 eV lower in r²SCAN once the guest is taken out again, and that gain isn't counted.", "At charge +3 in cell 1, the film ends 0.44 eV lower in r²SCAN once the guest is taken out again, and that gain isn't counted.", "At charge +4 in cell 1, the program questions the state or energy in r²SCAN, r²SCAN+rVV10, PBEsol, HSE06 and DD-PBE0 (unconfirmed_state).", "At charge +4 in cell 1, the film ends 0.44 eV lower in r²SCAN once the guest is taken out again, and that gain isn't counted.", "At charge +4 in cell 2, the program questions the state or energy in r²SCAN, r²SCAN+rVV10, PBEsol, HSE06 and DD-PBE0 (unconfirmed_state).", "At charge +5 in cell 1, the film ends 0.05 eV lower in r²SCAN once the guest is taken out again, and that gain isn't counted."]}, "run_times": ["the guest's starting places, by geometry alone, 2 runs: 7 to 17 s each on 4 vCPUs (AMD EPYC 9755).", "relaxations with a learned potential, and not DFT, 28 runs (113 atoms): 6 to 32 s each on one shared H100.", "relaxations at each charge, in r²SCAN at the searches' cutoff, in our DFT code, 2 runs (113 atoms): 205 to 230 s each on one H100.", "single points in r²SCAN, then r²SCAN+rVV10, then PBEsol, with the search for lower states, in our DFT code, 16 runs (112 to 113 atoms): 82 to 633 s each on 8 vCPUs (AMD EPYC, AMD EPYC 9755).", "single points in HSE06, then DD-PBE0, with the search for lower states, in our DFT code, 2 runs (112 atoms): 20 to 22 s each on one H200.", "relaxations of the film with the guest taken out, in r²SCAN at the searches' cutoff, in our DFT code, 6 runs (112 atoms): 173 to 1,151 s each on 4 vCPUs (AMD EPYC 9755).", "single points in r²SCAN, with the search for lower states, in our DFT code, 8 runs (112 atoms): 77 to 491 s each on 8 vCPUs (AMD EPYC 9755).", "single points in HSE06, then DD-PBE0, with the search for lower states, in our DFT code, 14 runs (113 atoms): 17 to 55 s each on one H100.", "relaxations at each charge, in r²SCAN at the searches' cutoff, in our DFT code, 8 runs (113 atoms): 305 to 1,501 s each on 4 vCPUs (AMD EPYC 9755).", "the free atom in r²SCAN, in our DFT code (1 atoms): 38 s on 8 vCPUs (AMD EPYC).", "the free atom in r²SCAN+rVV10, in our DFT code (1 atoms): 64 s on 8 vCPUs (AMD EPYC).", "the free atom in PBEsol, in our DFT code (1 atoms): 25 s on 8 vCPUs (AMD EPYC).", "the free atom in HSE06, in our DFT code (1 atoms): 30 s on 8 vCPUs (AMD EPYC).", "the free atom in DD-PBE0, in our DFT code (1 atoms): 45 s on 8 vCPUs (AMD EPYC).", "the guest's own crystal, relaxed in r²SCAN, in our DFT code (2 atoms): 23 s on 8 vCPUs (AMD EPYC).", "the guest's own crystal, relaxed in r²SCAN+rVV10, in our DFT code (2 atoms): 21 s on 8 vCPUs (AMD EPYC).", "the guest's own crystal, relaxed in PBEsol, in our DFT code (2 atoms): 15 s on 8 vCPUs (AMD EPYC)."]}